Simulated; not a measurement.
{"formula": "Ti6AuBi", "space_group": "Pm-3", "property": "plasma frequency and Fermi velocity", "method": {"name": "r²SCAN", "program": "The DFT code and BoltzTraP2 26.3.1", "known_error": "In our tests on 28 metals, its plasma frequencies missed the measured ones by 13% in the median and were mostly too high, most of all in the magnets Fe and FeSn, at 1.7 and 2.6 times the measured."}, "notes": ["BoltzTraP2 interpolated the bands from 371 irreducible k-points. The sums over the Fermi surface are at 300 K, without spin–orbit coupling, averaged over magnetic domains. The plasma frequency is Drude's, unscreened. All electrons are taken to have one mean free path λ, which isn't calculated. Correlations that make electrons heavier are left out.", "These are the figures of the magnetic order that is given, and can change much with that order."], "caution": "The crystal's structure or ground state is in some doubt; see the notes after the results.", "structure": {"cell": {"a": 5.193}, "sites": [["Ti", "6f", 0.2402, 0, 0.5], ["Au", "1a", 0, 0, 0], ["Bi", "1b", 0.5, 0.5, 0.5]], "relaxed_in": "r²SCAN", "starting_structure": "a calculated one from the Open Quantum Materials Database"}, "values": {"plasma_frequency_eV": 2.21, "rms_fermi_velocity_1e5_m_per_s": 2.17, "resistivity_times_mean_free_path_1e-16_ohm_m2": 22.7}, "ground_state": {"method": "r²SCAN", "program": "dft", "energy_above_hull_meV_per_atom": 16, "magnetic_order": "antiferromagnetic", "kind_of_order_is_decided_in_this_method": false}, "notes_on_the_results": {"notes": ["On their own k-mesh, these sums have 0.69 states per eV and atom at the Fermi level.", "The remaining notes are on the crystal's structure and ground state.", "The magnetic order is undecided, since the lowest states are too close to rank with confidence. Only some starts reach its moments, and DFT often gives such a metal moments that the real one lacks, so this one's may not be real."]}, "run_times": {"this_property": ["r²SCAN single point with band energies, 5 runs (16 atoms, 7×7×7 k-mesh, spin-polarised): from 47 s (bands at 56 k-points) to 95 s (bands at 371 k-points) on 16 vCPUs, summing to 6.2 min.", "BoltzTraP2, band interpolation and Boltzmann transport, 3 runs (16 atoms): from 7 s (22 bands, 125 irreducible k-points) to 8 s (24 bands, 56 irreducible k-points) on 4 vCPUs (Intel Xeon), summing to 22 s.", "Together these used 1.7 vCPU-hours."]}}